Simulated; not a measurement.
{"formula": "YAu2", "space_group": "Cmcm", "property": "electric field gradients and quadrupole couplings", "method": {"name": "r²SCAN", "program": "dft", "known_error": "These runs use's own PAW data, which differ from the ground state's."}, "notes": ["The gradients are for atoms at rest. Vzz is the tensor's principal value of largest size. A coupling is the size of eQVzz/h, for the isotope's tabulated quadrupole moment Q (Stone, IAEA, INDC(NDS)-0833, 2021). A site's number counts its element's sites in the structure's order.", "Spin–orbit coupling is left out, which can move the gradients at and beside Au. In our tests it moved some heavy elements' by next to nothing, and Bi's in Bi₂Se₃ by over half."], "caution": "Some of these results are doubtful; see the notes after them.", "structure": {"cell": {"a": 4.557, "b": 9.529, "c": 5.874}, "sites": [["Y", "4c", 0, 0.3091, 0.25], ["Au", "4a", 0, 0, 0], ["Au", "4c", 0, 0.6206, 0.25]], "relaxed_in": "r²SCAN", "starting_structure": "a calculated one from the Alexandria database"}, "values": {"sites": {"Y": {"Vzz_1e21_V_per_m2": -1.19, "asymmetry": 0.81}, "Au1": {"Vzz_1e21_V_per_m2": 21.8, "asymmetry": 0.09, "Vzz_axis": "at 72° to its shortest bond (to Au)", "isotope": "197Au", "quadrupole_coupling_size_MHz": 289, "highest_NQR_line_MHz": 145}, "Au2": {"Vzz_1e21_V_per_m2": -12.3, "asymmetry": 0.8, "Vzz_axis": "along a", "isotope": "197Au", "quadrupole_coupling_size_MHz": 163, "highest_NQR_line_MHz": 89.9}}}, "ground_state": {"method": "r²SCAN", "program": "dft", "energy_above_hull_meV_per_atom": 77, "magnetic_order": "none"}, "notes_on_the_results": {"notes": ["By Löwdin's projections in the DFT code, Au1's d orbitals hold 9.70 electrons, and dxy + dx²−y² − (dxz + dyz)/2 − dz² is 0.00, with z along the axis of Vzz; Au2's d orbitals hold 9.60 electrons, and dxy + dx²−y² − (dxz + dyz)/2 − dz² is 0.00, with z along the axis of Vzz. These counts move charge from anions to cations, so they compare only between sites with like neighbours, and to about 0.03 electron. A positive imbalance makes Vzz more positive, but uneven p orbitals, which aren't counted, often outweigh it.", "The gradient at Au1 and Au2 is less sure than the known error says. Those of linear gold(I) were 11 to 38% too small, and those of square-planar gold(III) up to 1.9 mm/s off, most of all where the measured one is near zero.", "At Y, a coarser mesh of k-points may change the gradient by up to a quarter, or by 0.04 × 10²¹ V/m² where it is small.", "Where the asymmetry is near 1, Vzz's sign and axis say little.", "The remaining notes are on the crystal's structure and ground state.", "The crystal lies 77 meV per atom above another structure of this formula, one from the Materials Project in space group I4/mmm."]}, "run_times": {"this_property": ["r²SCAN single point with electric field gradients (6 atoms, 3,024 k-points): 58 s on 4 vCPUs (Intel Xeon).", "r²SCAN single point with electric field gradients on a coarser k-mesh as a check (6 atoms, 1,728 k-points): 40 s on 4 vCPUs (Intel Xeon).", "r²SCAN single point (6 atoms, 756 k-points): 41 s on 4 vCPUs (Intel Xeon).", "Together these used 9.3 vCPU-minutes."]}}